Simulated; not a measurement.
{"formula": "Ba(SCN)Cl", "space_group": "P2_1/m", "property": "Seebeck coefficient against doping and temperature", "of": {"carriers": "holes"}, "method": {"name": "Boltzmann equation at a constant relaxation time, on HSE06's bands with spin–orbit coupling, as our own script fitted them to its levels and r²SCAN's", "program": "The DFT code and BoltzTraP2 26.3.1", "known_error": "In our only tests with gaps over 1 eV in r²SCAN, on three oxides and TiCoSb, whose gaps reach 2.2 eV, it fell short of all 14 measured coefficients, typically by a third. Our checks add no k-points between the lines that a note describes, so a value can occasionally be off by several times what they show, above all where many bands cross near an edge, as in a supercell."}, "notes": ["Each mass is that of one parabolic band with as many holes and the same conductivity or Seebeck coefficient.", "While one sign of carrier conducts, the coefficient depends on how the relaxation time changes with energy, and not on its length. The second set of values has scattering in proportion to the density of states, which in doped crystals missed measurements by more, nearly always falling short, and sometimes had the wrong sign.", "Doping only moves the Fermi level in the static crystal's bands, which is crude at 10²¹ per cm³. Phonon drag and polarons are left out, and whether the crystal can be so doped or so heated isn't calculated.", "The remaining notes are on the crystal's structure and ground state.", "The gap in r²SCAN is typically 20 to 30% too narrow, by our tests."], "caution": "Some of these results are doubtful; see the notes after them.", "structure": {"cell": {"a": 5.885, "b": 4.647, "c": 8.723, "beta": 99.24}, "sites": [["Ba", "2e", 0.2101, 0.25, 0.3007], ["C", "2e", 0.3965, 0.25, 0.8461], ["N", "2e", 0.5806, 0.25, 0.8102], ["S", "2e", 0.1413, 0.25, 0.8959], ["Cl", "2e", 0.7472, 0.25, 0.4494]], "relaxed_in": "r²SCAN", "starting_structure": "a measured one from the Crystallography Open Database"}, "values": {"net_doping_per_cm3": [1e+18, 1e+19, 1e+20, 1e+21], "seebeck_coefficient_microvolt_per_K": {"300 K": [660, 462, 269, 120], "600 K": [766, 568, 371, 187], "900 K": [809, 610, 412, 218]}, "seebeck_coefficient_with_scattering_by_density_of_states_microvolt_per_K": {"300 K": [603, 405, 212, 52], "600 K": [701, 503, 307, 134], "900 K": [766, 568, 371, 187]}, "seebeck_coefficient_by_axis_microvolt_per_K": {"best conducting": {"300 K": [676, 479, 286, 133], "600 K": [782, 584, 387, 199], "900 K": [819, 621, 423, 226]}, "second": {"300 K": [624, 425, 229, 63], "600 K": [703, 504, 307, 121], "900 K": [749, 551, 353, 160]}, "third": {"300 K": [null, null, null, null], "600 K": [800, 602, 405, 215], "900 K": [824, 626, 428, 227]}}, "conductivity_over_relaxation_time_1e18_per_ohm_m_s": {"300 K": [0.0098, 0.098, 0.96, 8.5], "600 K": [0.0083, 0.083, 0.82, 7.7], "900 K": [0.0072, 0.072, 0.72, 6.9]}, "conductivity_over_relaxation_time_by_axis_1e18_per_ohm_m_s": {"best conducting": {"300 K": [0.02, 0.2, 2.0, 20], "600 K": [0.019, 0.19, 1.9, 19], "900 K": [0.018, 0.18, 1.8, 18]}, "second": {"300 K": [0.0091, 0.09, 0.85, 5.0], "600 K": [0.005, 0.05, 0.49, 3.5], "900 K": [0.0033, 0.033, 0.32, 2.6]}, "third": {"300 K": [null, null, null, null], "600 K": [0.00041, 0.0041, 0.041, 0.43], "900 K": [0.0004, 0.004, 0.04, 0.4]}}, "fermi_level_below_the_valence_band_top_eV": {"300 K": [-0.13, -0.07, -0.01, 0.08], "600 K": [-0.33, -0.21, -0.09, 0.05], "900 K": [-0.55, -0.37, -0.19, 0.0]}, "conductivity_mass_in_electron_masses": {"300 K": [2.9, 2.9, 2.9, 3.3], "600 K": [3.4, 3.4, 3.4, 3.7], "900 K": [3.9, 3.9, 3.9, 4.1]}, "seebeck_mass_in_electron_masses": {"300 K": [3.6, 3.6, 3.7, 4.5], "600 K": [4.1, 4.1, 4.2, 4.3], "900 K": [3.8, 3.8, 3.8, 3.7]}, "highest_power_factor_over_relaxation_time_1e10_W_per_m_K2_s": {"300 K": 12, "600 K": 27, "900 K": 33}, "doping_at_that_power_factor_per_cm3": {"300 K": 1e+21, "600 K": 1e+21, "900 K": 1e+21}, "seebeck_coefficient_at_that_power_factor_microvolt_per_K": {"300 K": 120, "600 K": 187, "900 K": 218}, "gap_of_these_bands_eV": 5.24}, "ground_state": {"method": "r²SCAN", "program": "dft", "energy_above_hull_meV_per_atom": 80, "magnetic_order": "none"}, "notes_on_the_results": {"notes": ["The bands are r²SCAN's, corrected by a fit to HSE06's own levels at 59 k-points. Near the edges the fit misses a point that is left out of it by about 3 meV, on average.", "The bands have a gap of 5.24 eV, against a gap of 4.49 eV in r²SCAN with spin–orbit coupling.", "Within 0.3 eV of their top, the valence bands have maxima at the zone-boundary point k = (0.5, 0, 0) (one valley), at a point near k = (0.5, 0.23, −0.5) (2 valleys, 0.12 eV lower) and at the zone-boundary point k = (0.5, 0.5, −0.5) (one valley, 0.15 eV lower). Here k is in the reciprocal axes of the conventional cell. Valleys with a barrier of under 15 meV between them count as one. Where two bands cross, the interpolation can make the crossing look like a valley.", "The sums count the calculated bands' states within 1.2 eV of the band edges, with BoltzTraP2's limit on the Fermi function's argument (fd._FD_XMAX) set to 60. For the second set, our script finds the mean squared velocity at each energy in bins of 0.005 meV, on up to eight randomly shifted k-meshes.", "BoltzTraP2 interpolated the bands from 2,426 k-points that symmetry leaves distinct, and misses further points near the edges by about 1 meV. The crystal's lattice planes lie up to 8.6 Å apart, so each k-point near a band edge was put on a line of 16 across the zone, at right angles to those planes. As a check, the sums were repeated with lines of half as many, and with a Fourier series that is smoother from one line to the next, each time with other random shifts. That changes the given tables of Seebeck coefficients and conductivities by 1% or less, with a coefficient's size taken as at least 86 μV/K and at most 500. The values along an axis are null wherever it conducts under 2% as well as the best, since the fit's errors of a few meV can exceed the bands' own dispersion along it.", "The values without an axis are for grains of all orientations side by side. In so low a symmetry the axes are the conductivity's principal ones, which are found anew at each doping and temperature. It can conduct under 5% as well along the third as it does at best, so the coefficient there is of little use.", "The highest power factor is sought among the dopings of 10¹⁷ to 10²¹ per cm³ that give the coefficient the carriers' own sign, and leave the Fermi level within 0.5 eV of the gap. At 300, 600 and 900 K it is still rising at one of those limits."]}, "run_times": {"this_property": ["r²SCAN+SOC single point with band energies, 5 runs (10 atoms, 36 k-points): from 7 s (bands at 11 k-points) to 46 s (bands at 120 k-points) on 16 vCPUs (Intel Xeon), summing to 1.9 min.", "Gaussian-process model of a hybrid's correction to the bands, 3 runs: 1 to 2 s each on 4 vCPUs (AMD EPYC), summing to 4 s.", "HSE06+SOC single point with band energies, 2 runs (10 atoms, 24 k-points, light settings): 2.2 min (bands at 28 k-points) and 2.4 min (bands at 20 k-points) on 16 vCPUs (Intel Xeon).", "r²SCAN+SOC single point with band energies, 12 runs (10 atoms, 36 k-points): from 21 s to 5.3 min (both of those: bands at 181 k-points) on 16 vCPUs (Intel Xeon), summing to 15 min.", "BoltzTraP2, band interpolation and Boltzmann transport, 3 runs (10 atoms, 10 bands): from 27 s (1,218 irreducible k-points) to 52 s (2,426 irreducible k-points) on 4 vCPUs (Intel Xeon), summing to 2.1 min.", "BoltzTraP2, band interpolation and search for valleys (10 atoms, 10 bands, 254 irreducible k-points): 2 s on 4 vCPUs (Intel Xeon).", "Together these used 6.0 vCPU-hours."]}}